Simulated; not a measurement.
{"property": "charge levels of a point defect", "host": "germanium", "formula": "Ge", "space_group": "Fd-3m", "defect": "Sn on a site of Ge", "symbol": "Sn_Ge", "method": "The defects' values and the gaps are calculated by DFT, and not measured. The main ones are the hybrid HSE06's, with r²SCAN's beside them where those were obtained. The program is the DFT code, a plane-wave PAW code, at 420 eV, with one mean-value k-point in each supercell. In every functional the cell is held at r²SCAN's lattice, and the host's sites and the distances between them are r²SCAN's. At each charge r²SCAN relaxed many starts in the small cell (sites, bonds made or broken, spins and random moves), and the best of those in the main cell. HSE06 then relaxed the best few at the charges that might be stable, with further starts where a carrier might settle on one atom. In the main cell the lowest states' energies add r²SCAN's change from that k-point to a 2×2×2 mesh. Charged cells have Kumagai and Oba's correction (Phys. Rev. B 89, 195205), by our own code, with the static permittivity. Band edges are the perfect crystal's in the same functional, a hybrid's from a coarse mesh plus r²SCAN's change to a fine one, and they aren't shifted to the measured gap. As a check of the size, r²SCAN's lowest structures were relaxed again in the large cell. There is no spin–orbit coupling, dispersion term or vibrational energy. Each run's spin is collinear and fixed. Open shells with no net spin were tried only on dangling bonds in a covalent crystal, or where some moments had turned over by themselves. Holes on separate anions were mostly tried only with parallel spins, so their net spin is undecided.", "known_error": "Against 60 measured levels of pairs, most of them in Si and none a deep one in an oxide, this method's HSE06 missed by 0.09 eV on average and by at most 0.42, so close levels or spins may be in the wrong order, and 14 of the 60 came out metastable or at or beyond a band's edge. Against 18 measured binding energies HSE06 missed by 0.21 eV on average and by at most 0.74, nearly always binding too strongly. Other functionals' values weren't checked against measurements. Levels in wide-gap oxides and nitrides are probably less sure, since they move with the share of exact exchange. The large cell moved about 95% of r²SCAN's levels and bindings by 0.09 eV or less, though it tends to move a layered host's further. Searching 61 defects again, with three times the random moves, found a lower state in HSE06 for 5 of them, by 0.2 to 0.5 eV, and at 7 of 183 stable charges.", "definitions": "Each charge has the lowest sites, shape and spin that were found for it, so a level may join states on unlike sites. Levels are thermodynamic. Stable charges, structures and unlabelled values are HSE06's. A level at or just beyond an edge is of a localised state, and may lie inside the real gap, above all where HSE06's is too narrow. Another functional's values are for the same charges, from its own valence band, and may lie outside its own gap. They're left out where no such state was obtained in it, or its lowest isn't counted. A state isn't counted if a carrier has over 30% of its weight spread on the far half of the atoms, so shallow, hydrogen-like levels are missing, and such a donor or acceptor shows as charged across the gap. Nor is one in which the host breaks down at an extreme charge, by joining its anions with more holes than the parts bring or by further atoms leaving their sites, though most that have a milder charge's shape do count, as do most pairs with v_O at +2. Such states weren't searched in full. A state's energy is its cell's less the perfect cell's, with its electrons exchanged at the valence band's top and no reservoir for its atoms. Its nearest atoms are in Å from its middle. An atom's moment is the spin in its share of the cell, which can be a neighbour's dangling bond's. A small v is a vacancy.", "notes_with_values_in_HSE06_unless_they_name_another_method": [], "band_gap_eV": {"HSE06": 0.75, "r2SCAN": 0.35}, "stable_charges_in_HSE06": [0], "charge_transition_levels": [], "states": [{"method": "HSE06, with r²SCAN's change to the finer mesh in its energy", "charge": 0, "stable_for_fermi_levels_eV": [0.0, 0.75], "net_spin_μB": 0, "structure": "One Sn lies on a 4-fold site of Ge, with 4 Ge at 2.59 Å.", "energy_eV": {"HSE06": -1732.205}, "of_which_Kumagai_Oba_correction_eV": 0, "nearest_atoms": ["Sn 0.00 0.00 0.00", "Ge -1.49 -1.49 -1.49", "Ge -1.49 1.49 1.49", "Ge 1.49 -1.49 1.49", "Ge 1.50 1.50 -1.50"]}], "search": {"charges_tried": [-2, -1, 0, 1, 2], "r2SCAN_relaxations_in_the_small_cell": 171, "r2SCAN_relaxations_in_the_main_cell": 5, "HSE06_relaxations": 1}, "host_crystal": {"lattice": "relaxed in r²SCAN", "primitive_cell_Å": ["0.0000 2.8377 -2.8377", "-2.8373 -2.8377 0.0000", "0.0000 2.8377 2.8377"], "atoms_Å": ["Ge -2.1280 0.7094 -2.1283", "Ge -0.7093 2.1283 2.1283"], "static_permittivity_in_r2SCAN_xx_yy_zz": [17.6, 17.6, 17.6], "supercells": {"small": {"atoms": 64, "nearest_image_Å": 11.3}, "main": {"atoms": 216, "nearest_image_Å": 17.0, "matrix": [[3, 6, 3], [3, 0, 3], [3, 0, -3]], "k_point": [0.23, -0.23, -0.25]}, "large": {"atoms": 440, "nearest_image_Å": 23.7}}}, "run_times": ["search of many r²SCAN relaxations, four at a time, in the small cell, 5 runs (64 atoms): 448 to 2,347 s each on 16 vCPUs (AMD EPYC).", "r²SCAN relaxation, in the main cell: 79 s on 32 vCPUs (AMD EPYC).", "r²SCAN relaxation, in the main cell, 5 runs: 6 to 9 s each on one H100.", "HSE06 band edges, in the primitive cell (2 atoms): 10 s on 32 vCPUs (AMD EPYC).", "r²SCAN band edges, in the primitive cell, 2 runs (2 atoms): 6 to 20 s each on 32 vCPUs (AMD EPYC).", "HSE06 relaxation, in the main cell, 2 runs: 16 to 18 s each on one H100.", "r²SCAN single point, in the main cell on 2×2×2 k-points: 239 s on 32 vCPUs (AMD EPYC).", "r²SCAN single point, in the main cell on 2×2×2 k-points, 2 runs: 11 s each on one H100.", "r²SCAN single point, in the main cell: 5 s on one H100.", "r²SCAN relaxation, in the large cell, 2 runs: 14 to 16 s each on one H100."]}